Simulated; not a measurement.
{"formula": "ZrNiBi", "space_group": "F-43m", "property": "phonon-limited electrical resistivity", "method": {"name": "Harmonic phonons and their coupling to the electrons by linear response in PBEsol, with spin–orbit coupling, and then the Boltzmann equation, whose result our own script scales to the converged plasma energy", "program": "dft", "known_error": "In our tests on 16 heavy metals it gave 0.6 to 1.3 times the measured resistivities, and typically 0.85 times."}, "notes": ["The mesh of phonons stands for a supercell 13 Å wide. The electrons' smearing of 0.4 eV, with which the phonons were calculated, can hide a weak charge-density wave. For the sums over the Fermi surface, the phonons and their coupling were interpolated onto a much denser mesh.", "In our tests on 19 superconductors, which were without spin–orbit coupling, λ in PBEsol missed the value inferred from experiment by a factor of 1.4 on average.", "It's in PBEsol since we don't run r²SCAN's linear response with spin–orbit coupling.", "The remaining notes are on the crystal's structure and ground state.", "A real form can lie above another if it is made at high pressure or temperature. DFT can also misrank two forms, as r²SCAN puts rutile above anatase, and hcp Co above bcc."], "caution": "Some of these results are doubtful; see the notes after them.", "values": {"resistivity_300K_microohm_cm": 55, "resistivity_rise_300K_percent_per_K": 0.35, "resistivity_77K_microohm_cm": 11, "resistivity_of_8nm_wire_along_best_of_three_axes_300K_microohm_cm": 65, "current_weighted_mean_free_path_300K_nm": 2.5, "drude_lifetime_300K_fs": 5.5, "electronic_thermal_conductivity_by_wiedemann_franz_300K_W_per_m_K": 13, "plasma_energy_eV": 4.0, "root_mean_square_fermi_speed_1e6_m_per_s": 0.43, "states_of_both_spins_at_fermi_level_per_eV_per_atom": 0.65, "electron_phonon_coupling_lambda": 0.61, "transport_electron_phonon_coupling": 0.77, "phonon_energy_below_which_half_of_the_transport_coupling_lies_meV": 10, "phonon_energy_below_which_half_of_the_resistivity_at_77K_lies_meV": 8.7}, "structure": {"cell": {"a": 6.24}, "sites": [["Zr", "4a", 0, 0, 0], ["Ni", "4c", 0.25, 0.25, 0.25], ["Bi", "4b", 0.5, 0.5, 0.5]], "relaxed_in": "r²SCAN", "starting_structure": "a calculated one from the Materials Project"}, "ground_state": {"method": "r²SCAN", "program": "dft", "energy_above_hull_meV_per_atom": 88, "magnetic_order": "none"}, "notes_on_the_results": {"notes": ["The values aren't for the structure given, but for the one to which it relaxes again in PBEsol without spin–orbit coupling, where its volume is 2.2% smaller.", "In μΩ cm, the resistivity is 1207 times the transport coupling, λ_tr, over the square of the plasma energy in eV, times 0.98 for how fully 300 K excites the phonons, and times 0.98 for the rest: the current favours the states that scatter least, and the bands change within kT of the Fermi level. The rise with temperature and the value at 77 K are by Ziman's formula, which at 77 K lay 10 to 80% above the full Boltzmann equation in our tests.", "The mean free path is so short that a real crystal's resistivity would begin to saturate, below the value given. The wire is a square one along an edge of the cubic cell, whose walls scatter every electron diffusely. Wires in other directions may differ: in our two tests on cubic metals, they gave up to 7% more in NiAl, and about twice as much in ReO₃.", "The mean free path isn't scaled to the converged plasma energy, and its convergence with the mesh for the Fermi surface wasn't checked. With an eighth of the points on the mesh for the Fermi surface, the resistivity comes out 1% lower, and the wire's differs by 1%. The full mesh's density of states is within 3% of the converged one. The phonons' own mesh wasn't refined. The phonons were calculated directly at none of the wavevectors that would double the primitive cell, so an instability there could be missed.", "The remaining notes are on the crystal's structure and ground state.", "Another structure of this formula, one from Alexandria in space group Pmma, lies 43 meV per atom below the crystal."]}, "run_times": {"this_property": ["PBEsol single point (3 atoms, 5×5×5 k-mesh): 4 s on 4 vCPUs (AMD EPYC).", "PBEsol relaxation, 2 runs (3 atoms): 8 s (9×9×9 k-mesh, 5 steps) and 8 s (15×15×15 k-mesh, 4 steps) on 4 vCPUs (AMD EPYC).", "PBEsol+SOC DFPT electron–phonon coupling with its ground state, Boltzmann resistivity and Eliashberg equations (3 atoms, 9×9×9 k-mesh, 3×3×3 q-mesh, 22×22×22 fine k- and q-mesh): 10 min on 60 vCPUs (Intel Xeon).", "Together these used 10 vCPU-hours."]}}